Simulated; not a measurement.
{"formula": "ZrCl3", "space_group": "P6_3/mcm", "property": "relaxed structure and ground state", "method": {"name": "r²SCAN+D4", "program": "dft", "in_general": "The crystal is relaxed with density functional theory in a plane-wave PAW code, using r²SCAN+D4, with spin. That is r²SCAN, a meta-GGA functional, with the D4 correction for dispersion forces. DFT starts from a learned potential's guess (PET-MAD or PET-OMat) where that lies near the starting structure, and from the starting structure too where the guess goes far. A few collinear magnetic orders are tried wherever a moment survives, and the relaxation keeps the starting symmetry unless such an order lowers it. All this is at 0 K, for perfectly ordered crystals, without zero-point energy, spin–orbit coupling or a Hubbard U. D4 adds an attraction between pairs of atoms, whose strength goes by their elements, their numbers of neighbours and their estimated charges, and a term for triples. For many elements the pairs' strength can change abruptly with the number of neighbours, which put steps of up to 40 meV per atom in the energies of their measured crystals as we scaled the cells. Such steps turned up with Be, Na, Mg, K, Ca, Cr, Mn, Fe, Co, Ni, Rb, Sr, Tc, Ru, Pd, In, Sn, Cs, Ba, Eu, Re, Os, Tl and Pb, though seldom with some of them. Smaller ones, of up to about 7 meV per atom, also turned up with some of the other elements, most often Mo and W.", "caveats": ["This is the usual hexagonal ZrCl₃. We have no sound measured structure of a monoclinic one."]}, "values": {"volume_Å3_per_atom": 27.11, "density_g_per_cm3": 3.02, "formation_energy_eV_per_atom": -2.106, "band_gap_eV": 0.23, "least_direct_gap_eV": 0.32, "magnetic_order": "antiferromagnetic", "net_spin_moment_μB_per_formula_unit": 0.0, "largest_atomic_spin_moment_μB": 0.1}, "structure": {"cell": {"a": 6.446, "c": 6.029}, "sites": [["Zr", "2b", 0, 0, 0], ["Cl", "6g", 0.3185, 0, 0.25]], "relaxed_in": "r²SCAN+D4", "starting_structure": "a calculated one from the Materials Project", "before_relaxation": {"space_group": "P6_3/mcm", "cell": {"a": 6.536, "c": 6.049}, "sites": [["Zr", "2b", 0, 0, 0], ["Cl", "6g", 0.3141, 0, 0.25]]}}, "notes_on_the_results": {"notes": ["Relaxed ZrCl₃: space group P6_3/mcm, 8 atoms in the primitive cell, 27.11 Å³ per atom, 3.02 g/cm³", "Neighbours: Zr has 6 Cl at 2.55 Å and 2 Zr at 3.01 Å [ZrCl₆ octahedron]. Cl has 2 Zr at 2.55 Å (73° apart).", "The strongest bonds, judged by their lengths, form chains, and the shortest contact between those is Cl–Cl at 3.81 Å.", "Formation energy: −2.106 eV per atom, from ω-Zr (space group P6/mmm; r²SCAN+D4 puts this form 13 meV per atom lower than hcp Zr) and Cl₂ molecules.", "Magnetism: antiferromagnetic, with no net moment. Spins are opposed in all of the Zr–Zr pairs at 3.01 Å. The spins form alternating (001) layers, 3.0 Å apart. The moments within atomic spheres, whose radii are about 0.4 of each atom's shortest bond and so grow with it, are Zr ±0.10 μB. Pairing the atoms along its chains wasn't tried, and may give a lower state.", "This is the lowest state found from seven collinear starts. On the structure relaxed from parallel spins, rougher runs with fewer k-points give the states these energies in meV per Zr: this order, −2.0; no moments, 0. With each relaxed and with the full k-points, this state lies 2.0 meV per Zr below the state without moments.", "Band gap (r²SCAN+D4): 0.23 eV, indirect, from L to M. The least direct gap is 0.32 eV, at a point near k = (0.22, 0.15, 0.5). Here k is in the reciprocal axes of the conventional cell."]}, "run_times": {"this_calculation": ["r²SCAN+D4 single point, 8 runs: from 18 s (8 atoms, 1,200 k-points, light settings) to 1.9 min (16 atoms, 600 k-points, spin-polarised, light settings) on 4 vCPUs (Intel Xeon), summing to 7.1 min.", "r²SCAN+D4 single point, 3 runs (16 atoms, spin-polarised, light settings): from 63 s (900 k-points) to 71 s (864 k-points) on 16 vCPUs (Intel Xeon), summing to 3.4 min.", "r²SCAN+D4 relaxation, 2 runs (8 atoms): 66 s (1,728 k-points, 6 steps) and 3.4 min (3,072 k-points, 3 steps) on 4 vCPUs (Intel Xeon).", "r²SCAN+D4 relaxation (8 atoms, 1,728 k-points, spin-polarised, 5 steps): 1.7 min on 16 vCPUs (Intel Xeon).", "r²SCAN+D4 single point with band energies (8 atoms, 1,728 k-points, bands at 532 k-points, spin-polarised): 43 s on 16 vCPUs (Intel Xeon).", "r²SCAN+D4 single point with band energies, 2 runs (8 atoms, 1,728 k-points, spin-polarised): 91 s (bands at 57 k-points) and 2.1 min (bands at 12 k-points) on 4 vCPUs (Intel Xeon).", "Together these used 2.6 vCPU-hours."]}}